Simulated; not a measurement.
{"formula": "MgCoSn", "space_group": "P4/nmm", "property": "magnetic moments under pressure", "method": {"name": "r²SCAN, from cells of slightly less and more volume with the shape and atoms relaxed, at 0 K", "program": "dft", "known_error": "In our tests of r²SCAN on three strongly magnetic metals, the net moment's fall with pressure was within 12% of the measured one in two of them, but three times too small in YFe₂, and in 29 crystals whose d ln m/d ln V was 1 or more, another meta-GGA found no magnetic order in half, and typically differed by a factor of two in the rest."}, "notes": ["The values leave out spin–orbit coupling.", "The remaining notes are on the crystal's structure and ground state.", "r²SCAN puts the magnetic metals Cr, Fe and Co too low in energy beside many of their compounds, so one that has been made can seem unstable, most of all where that element is among its competing phases. r²SCAN puts grey tin, the reference for Sn, about 0.1 eV per atom too far below white tin, the metal (against the real difference in Mehl et al., arXiv:2010.07168). So a metal's formation energy can be about 0.1 eV too high for each Sn atom, as our fit to measured intermetallics also finds, with a wide scatter. That changes its energy above the hull only where elemental Sn is a competing phase.", "r²SCAN can give a metal moments that are too large, or that the real one lacks, and can choose the wrong order."], "caution": "The crystal's structure or ground state is in some doubt; see the notes after the results.", "structure": {"origin_choice": 2, "cell": {"a": 4.237, "c": 6.196}, "sites": [["Mg", "2c", 0.25, 0.25, 0.2798], ["Co", "2a", 0.75, 0.25, 0], ["Sn", "2c", 0.25, 0.25, 0.7608]], "relaxed_in": "r²SCAN", "starting_structure": "a calculated one from the Alexandria database"}, "values": {"log_moment_slope_with_log_volume": 2.08, "hydrostatic_bulk_modulus_GPa": 66.4}, "ground_state": {"method": "r²SCAN", "program": "dft", "energy_above_hull_meV_per_atom": 85, "magnetic_order": "antiferromagnetic"}, "notes_on_the_results": {"notes": ["With 2% less and more volume (steps of 0.02 in ln V), and the shape and atoms relaxed, in the same magnetic order, the pressure changes by +1.39 and −1.26 GPa, which is a bulk modulus of 66.4 GPa. Each 1% of volume changes a by 0.36% and c by 0.28%.", "The integral of the spin density's size, which is 0.47 μB per atom, changes by −4.26% when squeezed and by +4.05% when stretched, so d ln m/d ln V is 2.08.", "The remaining notes are on the crystal's structure and ground state.", "In its magnetic order, a distortion strains the crystal by up to 1.0%, which is averaged out in the structure that is given."]}, "run_times": {"this_property": ["r²SCAN relaxation in a fixed cell, 8 runs (12 atoms, 432 k-points, spin-polarised): from 15 s to 47 s (both of those: 2 steps) on 16 vCPUs, summing to 3.5 min."]}}